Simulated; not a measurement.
{"formula": "MgTiO3", "space_group": "R3c", "property": "point defect", "of": {"defect": "interstitial H"}, "method": {"name": "HSE06 supercell at one k-point, with the atoms held where r²SCAN left them after a search in PBEsol, and corrected for its size", "program": "VASP 6.6.1, with our DFT code for the band gap and the permittivities, and pydefect 0.10.1 for the correction", "known_error": "This sort of defect wasn't checked systematically, but donors' levels deeper than 0.1 eV were 0.3 eV from measured ones on average, and anion vacancies' 0.5 eV."}, "notes": ["Charges from +1 to −1 were calculated, in a supercell of 80 atoms whose images lie 10.1 Å apart. There, at one mean-value k-point, away from Γ, VASP relaxed ten defect structures with PBEsol, and then, with r²SCAN, the best at each charge that the defect held. A relaxation stops, often at its first step in the second functional, once it is predicted to gain under 4 meV more in the first or 8 meV in the second, and that gain is counted. One that runs out of steps may have up to 50 meV left. The size correction (after Kumagai and Oba) uses a static permittivity of 17 to 24 by axis.", "Only its likeliest places were calculated, so a lower one may have been missed. Only the nearest neighbours are listed, so longer bonds may be left out.", "The remaining notes are on the crystal's structure and ground state.", "In a wide-gap oxide of Ti, V, Nb, Ta, Mo or W, the gap in r²SCAN is typically 0 to 15% below the measured edge of absorption, by our tests."], "caution": "Some of these results are doubtful; see the notes after them.", "structure": {"cell": {"a": 5.069, "c": 13.74}, "sites": [["Mg", "6a", 0, 0, 0], ["Ti", "6a", 0, 0, 0.2141], ["O", "18b", 0.0426, 0.3465, 0.2735]], "relaxed_in": "r²SCAN", "starting_structure": "a calculated one from the Materials Cloud three-dimensional crystals database, as copied in the data set Massive Atomic Diversity"}, "values": {"host_band_gap_eV": 5.11, "stable_charges": [1, 0, -1], "transition_levels": [{"charges": "+1/0", "above_valence_band_eV": 4.21, "below_conduction_band_eV": 0.9}, {"charges": "0/-1", "above_valence_band_eV": 4.85, "below_conduction_band_eV": 0.26}]}, "ground_state": {"method": "r²SCAN", "program": "our DFT code", "energy_above_hull_meV_per_atom": 21, "magnetic_order": "none"}, "notes_on_the_results": {"notes": ["VASP then ran HSE06 on three of the defect's structures and on the perfect cell, with the atoms held. Those are the states that were stable in r²SCAN or might become so, and the hybrid hasn't tested any other charge. The valence-band top is the perfect cell's highest level, moved by r²SCAN's step from its k-point to the true top, and the gap of 5.1 eV is HSE06's by our DFT code.", "As the Fermi level rises through the gap, the defect's charge goes from +1 to 0, then −1. (+1/0) lies 4.21 eV above the valence-band top and 0.90 eV below the conduction-band bottom. (0/−1) lies 4.85 eV above the valence-band top and 0.26 eV below the conduction-band bottom.", "Counting from the valence-band top, the study from r²SCAN's energies, in the same gap, has (+1/0) at 4.22 eV; (0/−1) unsettled at 4.64 eV. That study's energy at a charge of 0 isn't plain r²SCAN's, whose self-interaction tends to spread a carrier. The trapped electron's energy is taken from its orbital, as calculated in the same structure without that carrier.", "At a charge of +1, it has 1 O at 1.01 Å. At a charge of 0, with one unpaired electron and 86% of the atoms' spin on one Ti, it has 1 O at 0.99 Å. At a charge of −1, it has 1 Ti at 1.59 Å.", "With self-interaction taken out, the study in r²SCAN traps an electron 0.90 eV from the conduction-band bottom, at a charge of 0. Methods can differ by half an eV or more on such a carrier, even on one structure.", "In the study in r²SCAN, the last electron at a charge of −1 is bound hardly more deeply, if at all, than one that traps itself in the perfect crystal, which gains 0.50 eV with its self-interaction avoided. So it may belong or pass to the host, and that charge may not be stable. In such a compound of Ti, HSE06's gap may be too wide as well as too narrow, and the levels' depths err with it.", "The remaining notes are on the crystal's structure and ground state.", "The crystal lies 21 meV per atom above another structure of this formula, a measured one (COD 9003758) in space group R-3."]}, "run_times": {"this_property": ["Our DFT code, r²SCAN single point (10 atoms, 108 k-points): 6 s on 4 vCPUs (AMD EPYC).", "Our DFT code, HSE06 single point with band energies (10 atoms, 4×4×4 k-mesh, bands at 4 k-points): 18 s on 16 vCPUs (AMD EPYC).", "Our DFT code, r²SCAN single point with band energies (10 atoms, 6×6×6 k-mesh, bands at 4 k-points): 10 s on 4 vCPUs (AMD EPYC).", "Our DFT code, r²SCAN DFPT Γ-point phonons, permittivity and Born charges with their ground state (10 atoms, 108 k-points, further k-points of its own for the field's response): 14 s on 16 vCPUs (AMD EPYC).", "pydefect, finite-size charge corrections, 20 runs: 2 to 4 s each on 4 vCPUs, summing to 51 s.", "Its runs, timed or not, include those on the perfect crystal, and the semilocal search for the defect's structures."]}}